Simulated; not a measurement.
{"formula": "La2YIr4Ge3", "space_group": "P-4m2", "property": "relaxed structure and formation energy", "method": {"name": "r²SCAN", "program": "our DFT code", "known_error": "On alloys and other crystals with few anions or none in our tests, it missed measured formation enthalpies by 0.05 eV per atom and volumes by 1.5% on average. Its competing phases and elements may have used any of our builds. Put on one zero, their energies agreed within 0.13 meV per atom in nine of ten, but about one magnetic run in fifty ended in another state."}, "notes": ["A learned potential took the relaxation's first steps, and DFT finished it. No distortion of lower symmetry was looked for, except any that an order of spins or orbitals brings, so the crystal may be unstable against one.", "The values with spin–orbit coupling rest on a further run, with no atom moved. All the others leave it out. In our tests on six compounds, our DFT code and VASP differed by 0.01 eV per atom on average in the coupling's effect on the formation energy.", "The hull is built from a list of measured and predicted phases of these elements, in the same method. Most of those were relaxed by a learned potential and then loosely by DFT, which in a few left the potential's cell as it was.", "In our tests the cohesive energies of 22 transition metals missed by 0.4 eV per atom on average, and a compound carries its elements' errors in proportion.", "The states at the Fermi level are averaged over about 0.1 eV.", "A label such as Ir1 counts that element's sites, in the structure's order.", "The formation energy is relative to double hcp La, hcp Y (ferromagnetic in r²SCAN, unlike the real metal; the moments lower that metal by about 40 meV per Y atom), fcc Ir and diamond Ge.", "Our list of phases has no other structure of this formula, so none was compared."], "structure": {"cell": {"a": 4.215, "c": 11.218}, "sites": [["La", "2g", 0, 0.5, 0.2666], ["Y", "1a", 0, 0, 0], ["Ir", "1c", 0.5, 0.5, 0.5], ["Ir", "1d", 0, 0, 0.5], ["Ir", "2g", 0, 0.5, 0.84], ["Ge", "1b", 0.5, 0.5, 0], ["Ge", "2g", 0, 0.5, 0.6191]], "relaxed_in": "r²SCAN", "before_relaxation": {"source": "a calculated one from the Alexandria database", "space_group": "P-4m2", "cell": {"a": 4.231, "c": 11.332}, "sites": [["La", "2g", 0, 0.5, 0.2669], ["Y", "1a", 0, 0, 0], ["Ir", "1c", 0.5, 0.5, 0.5], ["Ir", "1d", 0, 0, 0.5], ["Ir", "2g", 0, 0.5, 0.8391], ["Ge", "1b", 0.5, 0.5, 0], ["Ge", "2g", 0, 0.5, 0.6196]]}}, "values": {"formation_energy_eV_per_atom": -0.879, "energy_above_hull_meV_per_atom": 57, "cohesive_energy_eV_per_atom": 6.09, "band_gap_eV": 0.0, "states_at_fermi_level_per_eV_per_atom": 0.46, "unenhanced_sommerfeld_coefficient_mJ_per_K2_per_mol_of_atoms": 1.1, "density_g_per_cm3": 11.28, "volume_Å3_per_atom": 19.93, "magnetic_order": "none", "formation_energy_with_spin_orbit_eV_per_atom": -0.864, "band_gap_with_spin_orbit_eV": 0.0, "states_at_fermi_level_with_spin_orbit_per_eV_per_atom": 0.49, "dimensions_of_bonding": 3, "is_polar": false, "nearest_neighbours_Å": {"Ir–Ge": 2.48, "Y–Ir": 2.77, "La–Ir": 3.21}, "neighbours": {"La": "8 Ir (4 at 3.21 and 4 at 3.36 Å), 6 Ge (4 at 3.24 and 2 at 3.66 Å) and 2 Y at 3.66 Å [1 more Ge at 3.95 Å]", "Y": "4 Ir at 2.77 Å, 4 Ge at 2.98 Å and 4 La at 3.66 Å [distorted cuboctahedron]", "Ir1 and Ir2": "4 Ge at 2.50 Å, 4 Ir at 2.98 Å and 4 La at 3.36 Å", "Ir3": "3 Ge (1 at 2.48 and 2 at 2.77 Å), 2 Y at 2.77 Å and 4 La at 3.21 Å", "Ge1": "4 Ir at 2.77 Å, 4 Y at 2.98 Å and 4 La at 3.66 Å [distorted cuboctahedron]", "Ge2": "5 Ir (1 at 2.48 and 4 at 2.50 Å) and 4 La at 3.24 Å"}, "lowest_mixture_of_other_formulas": [{"formula": "LaIr2Ge", "space_group": "I4_1/amd", "share_of_atoms": 0.4, "formation_energy_eV_per_atom": -0.871, "structure_is_by_analogy": true}, {"formula": "YIrGe", "space_group": "Pnma", "share_of_atoms": 0.3, "formation_energy_eV_per_atom": -1.017, "structure_is_from": "the Materials Project"}, {"formula": "LaIrGe", "space_group": "P2_13", "share_of_atoms": 0.3, "formation_energy_eV_per_atom": -0.943, "structure_is_by_analogy": true}], "energy_above_that_mixture_meV_per_atom": 57}, "notes_on_the_results": {"notes": ["No lower state came from starting with parallel spins."]}, "run_times": {"relaxation_and_ground_state": ["The learned potential PET-MAD, first guess at the structure, which DFT may not use (10 atoms): 12 s on 4 vCPUs (Intel Xeon).", "Our DFT code, r²SCAN single point, 5 runs (10 atoms): from 13 s (196 k-points, light settings) to 29 s (432 k-points) on 4 vCPUs (AMD EPYC), summing to 1.9 min.", "Our DFT code, r²SCAN relaxation, 2 runs (10 atoms, 5 steps): 12 s (196 k-points) and 15 s (432 k-points) on 16 vCPUs (AMD EPYC).", "Our DFT code, r²SCAN single point with band energies (10 atoms, 256 k-points, bands at 121 k-points): 15 s on 16 vCPUs (AMD EPYC).", "Our DFT code, r²SCAN single point with density of states (10 atoms, 147 k-points, 1,176-point k-mesh for the density of states): 13 s on 16 vCPUs (AMD EPYC).", "Our DFT code, r²SCAN+SOC single point with density of states (10 atoms, 147 k-points, 1,176-point k-mesh for the density of states): 40 s on 16 vCPUs (AMD EPYC).", "Together these used 34 vCPU-minutes."]}}